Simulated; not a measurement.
{"formula": "Ni3Sn4", "space_group": "C2/m", "property": "relaxed structure and ground state", "method": {"name": "vdW-DF2", "program": "VASP 6.6.1", "in_general": "The crystal is relaxed with density functional theory in VASP, a plane-wave PAW code, using vdW-DF2, a nonlocal van der Waals functional, with spin. DFT starts from a learned potential's guess (PET-MAD or PET-OMat) where that lies near the starting structure, and from the starting structure too where the guess goes far. A few collinear magnetic orders are tried wherever a moment survives, and the relaxation keeps the starting symmetry unless such an order lowers it. All this is at 0 K, for perfectly ordered crystals, without zero-point energy, spin–orbit coupling or a Hubbard U. VASP gives the energies, forces and stresses, and our own optimiser moves the atoms and the cell, with the stress corrected for the finite cutoff."}, "structure": {"cell": {"a": 12.886, "b": 4.185, "c": 5.5, "beta": 103.46}, "sites": [["Ni", "2a", 0, 0, 0], ["Ni", "4i", 0.221, 0, 0.3366], ["Sn", "4i", 0.1721, 0, 0.8184], ["Sn", "4i", 0.426, 0, 0.6869]], "relaxed_in": "vdW-DF2", "starting_structure": "a measured one from the Crystallography Open Database", "before_relaxation": {"space_group": "C2/m", "cell": {"a": 12.214, "b": 4.06, "c": 5.219, "beta": 105}, "sites": [["Ni", "2a", 0, 0, 0], ["Ni", "4i", 0.2147, 0, 0.3369], ["Sn", "4i", 0.1718, 0, 0.8123], ["Sn", "4i", 0.4286, 0, 0.6864]]}}, "values": {"volume_Å3_per_atom": 20.6, "density_g_per_cm3": 7.49, "formation_energy_eV_per_atom": -0.032, "band_gap_eV": 0.0, "magnetic_order": "none"}, "measured": ["Measured at an unlisted temperature: a = 12.214 Å, b = 4.060 Å, c = 5.219 Å and β = 105.00° (Jeitschko and Jaberg, Acta Crystallographica B 38, 598, 1982; COD 2106093). The relaxed volume is 15.4% larger. In the measured cell, the relaxed fractional coordinates put every atom within 0.08 Å of its measured place. One Ni atom's 2 nearest Ni in the measured crystal lie at a mean of 2.75 Å, and in the relaxed one the same atoms lie at a mean of 3.01 Å. Either the calculation or the measurement may be at fault, since published coordinates are often much less sure than the cell."], "notes_on_the_results": {"notes": ["Relaxed Ni₃Sn₄: space group C2/m, 7 atoms in the primitive cell, 20.60 Å³ per atom, 7.49 g/cm³", "Neighbours: Ni1 has 6 Sn (2 at 2.64 and 4 at 2.74 Å) and 2 Ni at 3.01 Å. Ni2 has 3 Ni (2 at 2.75 and 1 at 3.01 Å) and 7 Sn at 2.75 to 2.89 Å. Sn1 has 5 Ni at 2.64 to 2.86 Å and 5 Sn (2 at 3.25, 2 at 3.47 and 1 at 3.51 Å). Sn2 has 5 Ni (2 at 2.74, 2 at 2.81 and 1 at 2.89 Å) and 5 Sn at 3.11 to 3.53 Å.", "Formation energy: −0.032 eV per atom, from ferromagnetic fcc Ni (space group Fm-3m) and grey Sn (space group Fd-3m).", "Magnetism: no moments. No lower state came from starting with parallel spins.", "Band gap (vdW-DF2): none, so it is a metal. The density of states at the Fermi level, averaged over about 0.1 eV, is 0.53 per eV per atom."]}, "run_times": {"this_calculation": ["VASP, vdW-DF2 single point, 5 runs (7 atoms): from 62 s (36 k-points, spin-polarised, light settings) to 2.4 min (200 k-points, spin-polarised, light settings) on 16 vCPUs, summing to 8.9 min.", "The learned potential PET-OMat, finite-difference Hessian to precondition DFT's relaxation, 2 runs (7 atoms): 5 to 7 s each on 4 vCPUs (AMD EPYC).", "VASP, vdW-DF2 relaxation, 2 runs (7 atoms, 5 steps): 5.3 min (160 k-points) and 11 min (315 k-points) on 16 vCPUs (AMD EPYC).", "VASP, vdW-DF2 single point with band energies (7 atoms, 315 k-points, bands at 222 k-points): 5.6 min on 16 vCPUs (AMD EPYC).", "Together these used 8.3 vCPU-hours."]}}